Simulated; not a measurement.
{"formula": "Ce2BrCl5", "space_group": "Pm", "property": "orbital make-up of the electronic states", "method": {"name": "r²SCAN+U (U = 1 eV on Ce), with Löwdin's projections of the states", "program": "dft", "known_error": "We haven't tested it with a U on an f shell, and without a U another choice of orbitals often changes a share by 10 to 60% of itself, and typically moves a centre by 0.1 eV, or by 0.3 for an early metal's d and 0.7 for a metal's p."}, "notes": ["The DFT code projects the states on free atoms' orbitals, made orthogonal by Löwdin's method, and our own script averages over energy, so counts and shares are approximate.", "A shell's centre is the mean energy of the middle 80% of its filled states, over all its element's atoms, and its marks are the means around their 10% and 90% points. Its count includes its share of the bonds, so a formally empty shell has one too.", "Energies are from the valence-band top, and states are counted down to −12 eV, or −17 for Ce 5d, Br 4p and Cl 3p. A shell may have gaps between its marks, so its centre is a mean and needn't be a level. Weight in a distant band can pull a mark far out, and the centre too.", "The U lowers the filled states of the shell that it acts on and raises the empty ones, so these figures depend on its size.", "The shares of the highest filled and the lowest empty state are means over any states that are degenerate with them. Those within 0.3 eV can differ, since a flatter band nearby can outweigh that state.", "Most metals' empty p shells aren't projected on, so their neighbours' counts and shares take in part of that weight.", "The d shell of Ce is wide enough to take in part of the neighbours' states, so its weight in the filled states can be too high.", "These states are calculated without spin–orbit coupling, which would split Br 4p and Ce 4f.", "The remaining notes are on the crystal's structure and ground state.", "In our tests on UO₂, CeO₂ and CeF₃, the gap in r²SCAN+U was about 1 to 3 eV too narrow (against the measured gaps in Chen and Kaltsoyannis, J. Phys. Chem. C 126, 11426, 2022; Lukens et al., Chemical Science, 2023; and Itoh et al., Journal of Luminescence, 2009).", "r²SCAN+U can choose the wrong magnetic order, or give one to a crystal that really has none."], "caution": "The crystal's structure or ground state is in some doubt; see the notes after the results.", "values": {"filled_shells": {"Ce 5d": {"electrons_per_atom": 1.5, "centre_eV": null, "lower_mark_eV": null, "upper_mark_eV": -2.0}, "Ce 4f": {"electrons_per_atom": 1.2, "centre_eV": -0.19, "lower_mark_eV": -2.1, "upper_mark_eV": 0.0}, "Br 4p": {"electrons_per_atom": 5.3, "centre_eV": -2.13, "lower_mark_eV": -3.7, "upper_mark_eV": -1.3}, "Cl 3p": {"electrons_per_atom": 5.4, "centre_eV": -2.83, "lower_mark_eV": -4.1, "upper_mark_eV": -1.6}}, "shares_within_0.3_eV_of_the_valence_band_top_percent": {"Ce 4f": 98, "Cl 3p": 2}, "shares_within_0.3_eV_of_the_conduction_band_bottom_percent": {"Ce 4f": 98, "Cl 3p": 1, "Ce 5d": 1}, "shares_of_the_highest_filled_state_percent": {"Ce 4f": 97, "Cl 3p": 2, "Br 4p": 1}, "shares_of_the_lowest_empty_state_percent": {"Ce 4f": 99}, "other_spins_edge_below_the_valence_band_top_eV": 1.14, "other_spins_edge_above_the_conduction_band_bottom_eV": 0.89, "top_and_bottom_have_opposite_spins": false}, "structure": {"cell": {"a": 7.495, "b": 4.329, "c": 7.634, "beta": 118.55}, "sites": [["Ce", "1a", 0, 0, 0], ["Ce", "1b", 0.3369, 0.5, 0.6682], ["Br", "1a", 0.39, 0, 0.4133], ["Cl", "1a", 0.0626, 0, 0.6364], ["Cl", "1a", 0.5788, 0, 0.9392], ["Cl", "1b", 0.2718, 0.5, 0.0178], ["Cl", "1b", 0.7642, 0.5, 0.7361], ["Cl", "1b", 0.9762, 0.5, 0.2485]], "relaxed_in": "r²SCAN+U (U = 1 eV on Ce)", "starting_structure": "a calculated one from the Open Quantum Materials Database"}, "ground_state": {"method": "r²SCAN+U", "program": "dft", "energy_above_hull_meV_per_atom": 4, "magnetic_order": "ferromagnetic", "kind_of_order_is_decided_in_this_method": false}, "notes_on_the_results": {"notes": ["Part of Ce 5d lies far down, among the s bands, which pull its lower mark down to −14.7 eV, and can pull its centre too, which comes out at −4.57 eV, so neither is given as a value.", "The remaining notes are on the crystal's structure and ground state.", "The magnetic order is undecided, since the lowest states are too close to rank with confidence.", "The gap depends on the order: in r²SCAN+U and on the same k-points, another state, with opposed spins and no net moment, has a gap that is 0.06 eV wider.", "The electrons with a U may settle in several states, and this is the lowest that a search found in this cell."]}, "run_times": {"this_property": ["r²SCAN+U single point with density of states (8 atoms, 96 k-points, 1,053-point k-mesh for the density of states, spin-polarised): 4.7 min on 16 vCPUs (Intel Xeon)."]}}